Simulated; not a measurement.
{"formula": "K2YF5", "space_group": "Pnma", "property": "electronic permittivity and Born charges", "method": {"name": "HSE06 perturbation theory, with the ions held, on the structure from r²SCAN", "program": "dft", "known_error": "In our tests of HSE06 on 19 crystals without moments, the electronic permittivity was typically 2% from the measured one, and at worst 35% too low."}, "notes": ["The indices and the reflectance, at normal incidence, hold well below the gap and above the vibrations, and the polarisability is by Clausius and Mossotti's relation. A single permittivity is a mean over directions, and the single index and the reflectance follow from the mean electronic permittivity. The principal indices are listed lowest first, and the birefringence is their spread.", "Tensors have x along a and y in the plane of a and b, and a Born tensor is that of the atom at its site's listed position, with a row for each direction of the field. An element's sites are numbered in the structure's order.", "The structure's stability wasn't tested in HSE06.", "The remaining notes are on the crystal's structure and ground state.", "The gap of a halide in r²SCAN is typically 25 to 35% too narrow, by our tests."], "structure": {"cell": {"a": 10.723, "b": 7.244, "c": 6.563}, "sites": [["K", "8d", 0.1709, 0.0035, 0.0359], ["Y", "4c", 0.003, 0.25, 0.5652], ["F", "4c", 0.0122, 0.25, 0.8978], ["F", "4c", 0.1683, 0.25, 0.3705], ["F", "4c", 0.3063, 0.25, 0.8383], ["F", "8d", 0.0761, 0.5351, 0.649]], "relaxed_in": "r²SCAN", "starting_structure": "a measured one from the Crystallography Open Database"}, "values": {"electronic_permittivity": 2.05, "refractive_index": 1.43, "principal_refractive_indices": [1.427, 1.428, 1.438], "birefringence": 0.012, "reflectance_below_the_gap": 0.031, "electronic_polarisability_Å3_per_formula_unit": 7.88, "electronic_permittivity_tensor": [[2.04, 0, 0], [0, 2.07, 0], [0, 0, 2.04]], "born_charges_e": [{"site": "K", "mean": 1.18, "tensor": [[1.2, 0.01, -0.03], [0, 1.17, -0.06], [0.01, -0.09, 1.17]]}, {"site": "Y", "mean": 3.43, "tensor": [[3.3, 0, -0.18], [0, 3.68, 0], [-0.19, 0, 3.31]]}, {"site": "F1", "mean": -1.15, "tensor": [[-0.97, 0, -0.08], [0, -0.98, 0], [-0.07, 0, -1.49]]}, {"site": "F2", "mean": -1.15, "tensor": [[-1.32, 0, 0.31], [0, -0.99, 0], [0.3, 0, -1.13]]}, {"site": "F3", "mean": -1.16, "tensor": [[-1.51, 0, -0.14], [0, -0.99, 0], [-0.16, 0, -0.99]]}, {"site": "F4", "mean": -1.17, "tensor": [[-0.95, -0.02, -0.16], [-0.01, -1.53, 0.18], [-0.17, 0.17, -1.02]]}]}, "ground_state": {"method": "r²SCAN", "program": "dft", "energy_above_hull_meV_per_atom": 0, "magnetic_order": "none"}, "run_times": {"this_property": ["HSE06 single point (32 atoms, 8 k-points): 16 s on 16 vCPUs (AMD EPYC).", "HSE06 DFPT permittivity and Born charges with their ground state (32 atoms, 8 k-points, further k-points of its own for the field's response): 71 s on 32 vCPUs (AMD EPYC).", "Together these used 42 vCPU-minutes."]}}